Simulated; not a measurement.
{"formula": "PbPtPuO6", "space_group": "P-31c", "property": "magnetic ground state among collinear orders", "method": {"name": "r²SCAN", "program": "dft", "known_error": "On compounds of Ce, Yb and the actinides in our tests, it told rightly whether a magnet has a net moment or is an antiferromagnet in 29 of 41, and gave moments to 30 of 43 that have no magnetic order."}, "notes": ["The values leave out spin–orbit coupling.", "Where empty 5f levels set the gap, that in r²SCAN can be far narrower than a hybrid functional's, and we haven't tested it against measurement."], "values": {"magnetic_order": "none", "kind_of_order_is_decided_in_this_method": true, "net_moment_μB_per_formula_unit": 0.0}, "structure": {"cell": {"a": 5.29, "c": 11.11}, "sites": [["Pb", "2b", 0, 0, 0], ["Pt", "2c", "1/3", "2/3", 0.25], ["Pu", "2d", "2/3", "1/3", 0.25], ["O", "12i", 0.0067, 0.362, 0.1482]], "relaxed_in": "r²SCAN", "starting_structure": "a calculated one from the Alexandria database"}, "ground_state": {"method": "r²SCAN", "program": "dft", "energy_above_hull_meV_per_atom": 182}, "notes_on_the_results": {"notes": ["No moments survive from a start with parallel spins. The first, coarse run had moments, which died in the relaxation."]}}